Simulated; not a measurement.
{"formula": "Sr2InAl7", "space_group": "P-4m2", "property": "plasma frequency and Fermi velocity", "method": {"name": "r²SCAN", "program": "The DFT code and BoltzTraP2 26.3.1", "known_error": "In our tests on 28 metals, its plasma frequencies missed the measured ones by 13% in the median and were mostly too high, most of all in the magnets Fe and FeSn, at 1.7 and 2.6 times the measured."}, "notes": ["BoltzTraP2 interpolated the bands from 10332 irreducible k-points. The sums over the Fermi surface are at 300 K, without spin–orbit coupling. The plasma frequency is Drude's, unscreened. All electrons are taken to have one mean free path λ, which isn't calculated. Correlations that make electrons heavier are left out."], "values": {"plasma_frequency_eV": 4.18, "rms_fermi_velocity_1e5_m_per_s": 8.33, "resistivity_times_mean_free_path_1e-16_ohm_m2": 25.5, "lowest_plasma_frequency_eV": 1.99, "highest_plasma_frequency_eV": 4.92, "resistivity_times_mean_free_path_along_best_axis_1e-16_ohm_m2": 18.8, "resistivity_times_mean_free_path_along_worst_axis_1e-16_ohm_m2": 86.1}, "structure": {"cell": {"a": 4.525, "c": 11.252}, "sites": [["Sr", "2g", 0, 0.5, 0.2551], ["In", "1a", 0, 0, 0], ["Al", "1b", 0.5, 0.5, 0], ["Al", "1c", 0.5, 0.5, 0.5], ["Al", "1d", 0, 0, 0.5], ["Al", "2g", 0, 0.5, 0.6298], ["Al", "2g", 0, 0.5, 0.8607]], "relaxed_in": "r²SCAN", "starting_structure": "a calculated one from the Alexandria database"}, "ground_state": {"method": "r²SCAN", "program": "dft", "energy_above_hull_meV_per_atom": 24, "magnetic_order": "none"}, "notes_on_the_results": {"notes": ["The plasma frequency is 4.92 eV in the ab plane and 1.99 along c, with a root mean square of 4.18. On their own k-mesh, these sums have 0.22 states per eV and atom at the Fermi level.", "The resistivity times λ is 18.8 × 10⁻¹⁶ Ω m² in the ab plane and 86.1 along c, with a harmonic mean of 25.5."]}, "run_times": {"this_property": ["r²SCAN single point with band energies (10 atoms, 196 k-points, bands at 42 k-points): 17 s on 4 vCPUs (AMD EPYC).", "r²SCAN single point with band energies, 16 runs (10 atoms, 196 k-points): from 7 s (bands at 105 k-points) to 45 s (bands at 2,583 k-points) on 16 vCPUs (AMD EPYC), summing to 6.6 min.", "BoltzTraP2, band interpolation and Boltzmann transport, 5 runs (10 atoms): from 4 s (4 bands, 42 irreducible k-points) to 14 s (5 bands, 1,440 irreducible k-points) on 4 vCPUs (AMD EPYC), summing to 33 s.", "BoltzTraP2, band interpolation and Boltzmann transport, 2 runs (10 atoms, 5 bands): 69 s (3,759 irreducible k-points) and 9.6 min (10,332 irreducible k-points) on 32 vCPUs (Intel Xeon).", "Together these used 7.5 vCPU-hours."]}}